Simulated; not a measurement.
{"formula": "Eu2TmTaO6", "space_group": "C2/m", "property": "refractive index and optical absorption", "method": {"name": "r²SCAN by independent particles, moved to HSE06's gap, without excitons, local fields, phonons or spin–orbit coupling", "program": "our DFT code", "known_error": "We have no test on magnets or with 4f electrons held in the core, and in our tests on 54 other crystals with direct gaps over 1.2 eV, it missed the refractive index measured below the gap by 3% on average."}, "notes": ["Spin–orbit coupling, which is left out, may change the gap and this spectrum.", "Spin–orbit coupling, which is left out, may lower the onsets.", "The onsets share the error of HSE06's gap. In our tests on three rock-salt chalcogenides of divalent europium, HSE06's gap was 1 to 1.5 eV narrower than the measured one, and we have no test on its other compounds.", "The remaining notes are on the crystal's structure and ground state.", "Tm is calculated as trivalent, with its 4f electrons held in the core, so their moment and levels are left out. Its PAW file is pslibrary's, regenerated with an added f projector that was set by agreement with VASP.", "r²SCAN can make the volume of a compound of divalent Eu 5% too small. Tm's empty 4f level may really lie below the conduction band, and narrow the gap.", "r²SCAN puts europium's filled 4f states too high, so the real gap may be much wider than r²SCAN's.", "r²SCAN can choose the wrong magnetic order, or give one to a crystal that really has none."], "caution": "Some of these results are doubtful; see the notes after them.", "values": {"refractive_index_at_long_wavelengths": 2.2, "electronic_permittivity": 4.86, "refractive_index_at_589_nm": 2.51, "refractive_index_at_589_nm_by_polarisation": {"nearly perpendicular to the ab plane": 2.42, "along b": 2.5, "at 8° from a": 2.6}, "birefringence_at_long_wavelengths": 0.03, "birefringence_at_589_nm": 0.172, "abbe_number": null, "onset_of_direct_absorption_at_1_per_μm_eV": 1.97, "onset_above_band_gap_eV": 0.02, "onset_of_direct_absorption_at_10_per_μm_eV": 2.54, "direct_absorption_at_589_nm_per_μm": 3.6, "efficiency_of_an_ideal_solar_cell_0.5_μm_thick_by_direct_absorption_percent": 22.9}, "structure": {"cell": {"a": 9.942, "b": 5.784, "c": 5.821, "beta": 125.06}, "sites": [["Eu", "4i", 0.2482, 0, 0.7328], ["Tm", "2a", 0, 0, 0], ["Ta", "2d", 0, 0.5, 0.5], ["O", "4i", 0.2642, 0, 0.1721], ["O", "8j", 0.0518, 0.2592, 0.3159]], "relaxed_in": "r²SCAN", "starting_structure": "a calculated one from the Alexandria database"}, "ground_state": {"method": "r²SCAN", "program": "our DFT code", "energy_above_hull_meV_per_atom": 10, "magnetic_order_without_the_4f_moments_of_Tm": "ferromagnetic", "kind_of_order_is_decided_in_this_method": false}, "notes_on_the_results": {"notes": ["Every transition is moved up by 1.71 eV, which makes the least direct gap 1.95 eV, as in HSE06. That is also its band gap.", "The transition across r²SCAN's least direct gap, at Γ, is weak: its Kane energy 2|p|²/m is 0.04 eV, as a mean over polarisations. That is summed over the 2 transitions within about 0.03 eV of the lowest. No transition at that point up to 3.0 eV higher has a mean Kane energy of 1 eV.", "Some polarisation reaches 1 per μm at 1.95 eV, and at 2.05 eV all of them do, a spread of 0.10 eV. The first polarisation lies along c and the last nearly perpendicular to the bc plane, 79° apart.", "Up to 9 eV, the mean ε₂, smoothed by 0.1 eV, has peaks of 4.0 at 3.0 eV, 1.6 at 4.8 eV and 5.9 at 7.8 eV.", "Light of 589 nm lies above the direct gap, so the index there is the real part of a complex one, which we haven't tested and which can change fast with the wavelength. The mean index rises by 0.2081 from 656 to 486 nm, for an Abbe number of 7.2, which doesn't count, since the crystal absorbs at or near those wavelengths.", "Sunlight (AM1.5G) offers 15.8 mA/cm² above the band gap of 1.95 eV, of which a film 500 nm thick on a mirror, with no reflection at its front, absorbs 15.1. With only the radiative loss of a perfect absorber with that gap, a film's efficiency would be 22.9%. That is as uncertain as the absorption near the edge.", "The shift exceeds the gap that it corrects, so the strength of the absorption near the edge is uncertain. Where that absorption is strong, the index is uncertain too, even at long wavelengths. In a magnet one shift for all transitions is crude, and those within an ion's own shell, which colour many such crystals, are missing. The 4f electrons of Tm are held in the core, so every transition from or to them is missing, and the real crystal can absorb light below these onsets. r²SCAN misplaces the f levels of Eu, so the transitions from or to them are unreliable.", "The remaining notes are on the crystal's structure and ground state.", "The crystal lies 10 meV per atom above another structure of this formula, one built by analogy with a form of Sr₂TmTaO₆, in space group P2_1/c.", "Going by its formulas, the lowest mixture of competing phases holds more trivalent Eu than the crystal does. r²SCAN binds that ion too weakly, and so puts the crystal too low against that mixture.", "The magnetic order is undecided, since the lowest states are too close to rank with confidence.", "The gap depends on the order: in r²SCAN and on the same k-points, another state, with opposed spins and no net moment, has a gap that is 0.12 eV wider.", "A further run in VASP shows that spin–orbit coupling may open, close or invert a gap in the ground state."]}, "run_times": {"this_property": ["Our DFT code, HSE06 single point with band energies (10 atoms, 60 k-points, bands at 5 k-points, spin-polarised): 1.9 min on 16 vCPUs (Intel Xeon).", "Our DFT code, r²SCAN single point with independent-particle optics (10 atoms, 384 k-points, 119 bands, k·p interpolation between the k-points, spin-polarised): 31 s on 16 vCPUs (AMD EPYC).", "Our DFT code, r²SCAN single point with independent-particle optics (10 atoms, 384 k-points, 1 k-point for the optics, 47 empty bands, spin-polarised): 21 s on 16 vCPUs (AMD EPYC).", "Together these used 44 vCPU-minutes."]}}